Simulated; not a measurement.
{"formula": "Ta2VMo6", "space_group": "C2/m", "property": "optical response and colour of a metal", "method": {"name": "r²SCAN", "program": "dft", "known_error": "In our tests on 21 metals, its reflectance near 633 nm missed the measured one by 4 percentage points in the median, but by 19 to 28 in copper, TiN and AuAl₂, and in an earlier test by 38 in VN."}, "notes": ["The spectrum is that of independent particles, without local fields or spin–orbit coupling. The free electrons' damping isn't calculated, but taken as 0.1 eV. The transitions between bands are smeared by 0.1 eV, and their lifetimes, which would smooth peaks and dips, are left out.", "A reflectance is a flat surface's at normal incidence, and the colour is that of its mirror reflection in daylight. They and ε are means over polarisations. The film is free-standing and has that mean ε, and the sunlight is AM1.5G. The sphere is far smaller than the wavelength, and a value for a range is a mean over photon energy.", "The lowest plasmon is taken as the first energy at which ε₁ rises through zero with an ε₂ under 2, or under 5 if that zero is sharp. The strongest peak of energy loss can lie far higher. Over 8 eV ε₁ often grazes zero, so the plasmon can be many eV wide, and another zero could have counted. Its energy hasn't been tested against measurement."], "structure": {"cell": {"a": 13.077, "b": 4.461, "c": 5.24, "beta": 111.29}, "sites": [["Ta", "4i", 0.1127, 0, 0.5599], ["V", "2a", 0, 0, 0], ["Mo", "4i", 0.2216, 0, 0.1172], ["Mo", "4i", 0.3346, 0, 0.6739], ["Mo", "4i", 0.4464, 0, 0.2208]], "relaxed_in": "r²SCAN", "starting_structure": "a calculated one from the Alexandria database"}, "values": {"unscreened_plasma_energy_of_free_electrons_eV": 6.18, "least_unscreened_plasma_energy_over_polarisations_eV": 5.93, "polarisation_of_plasmon_and_onset": "none, as they are those of the mean ε", "lowest_plasmon_eV": 11.03, "interband_onset_eV": null, "reflectance_percent": {"450 nm": 59, "550 nm": 59, "633 nm": 61, "650 nm": 61}, "permittivity_at_633_nm": {"ε1": -2.6, "ε2": 29}, "interband_ε2": {"0.5 eV": 84, "0.75 eV": 59, "1 eV": 44, "1.25 eV": 38, "1.5 eV": 33, "2 eV": 28, "3 eV": 22, "5 eV": 18}, "plasmonic_quality_−ε1/ε2_at_633_nm": 0.09, "colour_CIELAB": {"L*": 81, "a*": 1, "b*": 1, "C*": 1}, "sunlight_absorbed_by_an_opaque_piece_percent": 33, "daylight_through_a_10_nm_film_percent": 15, "width_of_hyperbolic_range_eV": 0.0, "absorption_of_a_small_sphere_in_water_um2_per_um3": {"400 to 700 nm": 10, "700 to 1350 nm": 3.7}, "mean_interband_ε2_from_800_to_2500_nm": 48}, "ground_state": {"method": "r²SCAN", "program": "dft", "energy_above_hull_meV_per_atom": 53, "magnetic_order": "none"}, "notes_on_the_results": {"notes": ["The free electrons' plasma energy is 6.18 eV (6.5 at 46° from a, 6.1 at 25° from c and 5.9 along b). With the transitions between bands, the lowest plasmon lies at 11.03 eV, where the mean ε₁ rises through zero and ε₂, with the free electrons' part, is 1.1.", "The mean ε₂ of the transitions between bands is already over 1 at 0.3 eV, the lowest energy that is looked at, so no onset is given. A clear window, in which it stays under 1 just above the plasmon, is looked for only where the plasmon lies under 5 eV.", "The absorption of a small sphere of it in water has no strong, clear peak between 0.5 and 5 eV, but rises to 27 μm² per μm³ by 5 eV. The sphere's plasmon needs ε₁ near −3.5 and a small ε₂.", "From 3.22 eV to 3.97 eV, ε₁ is negative for one polarisation and positive for another, and that is the widest of several such stretches. But to count as hyperbolic it has to be larger in size than ε₂ in both, and no such range is 0.05 eV wide. Within that stretch it comes nearest at 3.88 eV, where ε is −1.1 + 22i at 33° from c and 0.41 + 21i along b."]}, "run_times": {"this_property": ["r²SCAN single point with independent-particle optics (9 atoms, 420 k-points, 210-point k-mesh for the optics, 152 bands, k·p interpolation between the k-points): 2.8 min on 4 vCPUs (AMD EPYC)."]}}